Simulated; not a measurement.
{"formula": "Ba6O3NF2", "space_group": "C2/m", "property": "electric field gradients and quadrupole couplings", "method": {"name": "r²SCAN", "program": "dft", "known_error": "In our tests on 74 crystals, 83 quadrupole couplings of various elements lay typically 10% from the measured ones, and within 25% four times in five, though small ones can be far off."}, "notes": ["The gradients are for atoms at rest. Vzz is the tensor's principal value of largest size. A coupling is the size of eQVzz/h, for the isotope's tabulated quadrupole moment Q (Stone, IAEA, INDC(NDS)-0833, 2021). A site's number counts its element's sites in the structure's order."], "caution": "Some of these results are doubtful; see the notes after them.", "values": {"sites": {"Ba1": {"Vzz_1e21_V_per_m2": -12.2, "asymmetry": 0.08, "isotope": "137Ba", "quadrupole_coupling_size_MHz": 69.8, "highest_NQR_line_MHz": 34.9}, "Ba2": {"Vzz_1e21_V_per_m2": -11.0, "asymmetry": 0.14, "isotope": "137Ba", "quadrupole_coupling_size_MHz": 62.7, "highest_NQR_line_MHz": 31.4}, "O1": {"Vzz_1e21_V_per_m2": 0.69, "asymmetry": 0.39, "isotope": "17O", "quadrupole_coupling_size_MHz": 0.427, "highest_NQR_line_MHz": 0.124}, "O2": {"Vzz_1e21_V_per_m2": -0.36, "asymmetry": 0.97, "isotope": "17O", "quadrupole_coupling_size_MHz": 0.225, "highest_NQR_line_MHz": 0.06}, "N": {"Vzz_1e21_V_per_m2": -0.87, "asymmetry": 0.27, "Vzz_axis": "at 47° to its shortest bond (to Ba)", "isotope": "14N", "quadrupole_coupling_size_MHz": 0.428, "highest_NQR_line_MHz": 0.35}, "F": {"Vzz_1e21_V_per_m2": 0.22, "asymmetry": 0.29}}}, "structure": {"cell": {"a": 6.829, "b": 11.854, "c": 6.844, "beta": 109.73}, "sites": [["Ba", "4i", 0.2621, 0, 0.7533], ["Ba", "8j", 0.2461, 0.3401, 0.7629], ["O", "2a", 0, 0, 0], ["O", "4g", 0, 0.3408, 0], ["N", "2d", 0, 0.5, 0.5], ["F", "4h", 0, 0.1692, 0.5]], "relaxed_in": "r²SCAN", "starting_structure": "a calculated one from the Alexandria database"}, "ground_state": {"method": "r²SCAN", "program": "dft", "energy_above_hull_meV_per_atom": 51, "magnetic_order": "none"}, "notes_on_the_results": {"notes": ["By Löwdin's projections, N's p orbital along the axis of Vzz holds 1.40 electrons, and the two across it 1.38 each on average. These counts move charge from anions to cations, so they compare only between sites with like neighbours, and to about 0.03 electron. In our tests an imbalance of under 0.2 electron followed the gradient poorly.", "At Ba1, Ba2, O1, O2 and F, a coarser mesh of k-points may change the gradient by up to a quarter, or by 0.04 × 10²¹ V/m² where it is small.", "Where the asymmetry is near 1, Vzz's sign and axis say little.", "The remaining notes are on the crystal's structure and ground state.", "The ground state's Fermi level lies about 0.7 eV above a gap of about 1.1 eV, with 1 electron between them for every 12 atoms."]}, "run_times": {"this_property": ["r²SCAN single point with electric field gradients, 2 runs (12 atoms): 13 s (360 k-points) and 24 s (768 k-points) on 16 vCPUs (AMD EPYC).", "r²SCAN single point (12 atoms, 360 k-points): 20 s on 16 vCPUs (AMD EPYC).", "Together these used 15 vCPU-minutes."]}}